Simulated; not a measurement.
{"formula": "Bi2AmO4Br", "space_group": "P4/mmm", "property": "orbital make-up of the electronic states", "method": {"name": "r²SCAN, with Löwdin's projections of the states", "program": "our DFT code", "known_error": "In our tests on 61 crystals, our DFT code and VASP agreed within 0.05 eV on a centre and 1 point on a share nine times in ten, but another choice of orbitals often changes a share by 10 to 60% of itself, and typically moves a centre by 0.1 eV, or by 0.3 for an early metal's d and 0.7 for a metal's p."}, "notes": ["Our DFT code projects the states on free atoms' orbitals, made orthogonal by Löwdin's method, and our own script averages over energy, so counts and shares are approximate.", "A shell's centre is the mean energy of the middle 80% of its filled states, over all its element's atoms, and its marks are the means around their 10% and 90% points. Its count includes its share of the bonds, so a formally empty shell has one too.", "What a shell has below the lowest energy that is counted, as in the 2s bands of N, O and F, is left out, so its count can be short.", "Energies are from the Fermi level, and states are counted down to −12 eV, or −17 for Bi 6s. A shell may have gaps between its marks, so its centre is a mean and needn't be a level. Weight in a distant band can pull a mark far out, and the centre too.", "In reality the 5f states of Am are much changed by spin–orbit coupling and by correlation, which are left out, so their figures are only a rough guide.", "Densities of states are of both spins, and are converged to about 5%, except beside narrow peaks and in dips. Those at the Fermi level are averaged over about 0.1 eV, so beside a steep edge they take in its tail.", "The rest of the states lies in shells that aren't named, such as most elements' outer s, or in no orbital, as between the atoms. Most metals' empty p shells aren't projected on, so their neighbours' counts and shares take in part of that weight.", "The d shell of Am is wide enough to take in part of the neighbours' states, so its weight in the filled states and at the Fermi level can be too high.", "These states are calculated without spin–orbit coupling, which would split Bi 6p and Br 4p.", "The remaining notes are on the crystal's structure and ground state.", "Nearly all the compounds of Am from which the hull is built are copies of like elements' compounds, so a missing competing phase is likelier than usual.", "A partly filled 5f shell has several states in r²SCAN, and a calculation can end in one that is up to 0.1 eV per atom above the lowest, with another gap and another ranking of the magnetic orders. In our tests against measurement, r²SCAN bound trivalent americium too weakly, by about 0.8 eV for each Am atom, and tetravalent by 0.4. So it can make americium divalent where it really isn't.", "The ground state's moments on americium are the spins alone, without the orbital moments that spin–orbit coupling brings. In trivalent americium, the usual kind, the orbital moment cancels the spin, so americium may really have no moment.", "r²SCAN can give a metal moments that are too large, or that the real one lacks, and can choose the wrong order."], "caution": "The crystal's structure or ground state is in some doubt; see the notes after the results.", "values": {"filled_shells": {"Bi 6s": {"electrons_per_atom": 1.7, "centre_eV": -10.07, "lower_mark_eV": -11.8, "upper_mark_eV": -3.1}, "Bi 6p": {"electrons_per_atom": 1.4, "centre_eV": -5.22, "lower_mark_eV": -6.3, "upper_mark_eV": -3.1}, "Am 6d": {"electrons_per_atom": 1.1, "centre_eV": -4.8, "lower_mark_eV": -7.4, "upper_mark_eV": -3.1}, "Am 5f": {"electrons_per_atom": 6.2, "centre_eV": -0.53, "lower_mark_eV": -2.2, "upper_mark_eV": 0.0}, "O 2p": {"electrons_per_atom": 4.9, "centre_eV": -4.12, "lower_mark_eV": -6.4, "upper_mark_eV": -2.7}, "Br 4p": {"electrons_per_atom": 5.5, "centre_eV": -3.43, "lower_mark_eV": -5.2, "upper_mark_eV": -2.6}}, "states_at_the_fermi_level_per_eV_per_atom": null, "mean_states_per_eV_per_atom_in_ranges_from_the_fermi_level": {"−1.5 to 0 eV": 0.5, "−0.3 to 0 eV": 1.25, "0 to 0.3 eV": 0.013, "0 to 1.5 eV": 0.11}, "shares_at_the_fermi_level_percent": {"Am 5f": 90, "O 2p": 8, "Bi 6p": 1, "the rest": 1}, "states_at_the_fermi_level_per_eV_per_atom_of_its_element": null}, "structure": {"cell": {"a": 3.93, "c": 9.323}, "sites": [["Bi", "2g", 0, 0, 0.272], ["Am", "1c", 0.5, 0.5, 0], ["O", "4i", 0, 0.5, 0.1561], ["Br", "1d", 0.5, 0.5, 0.5]], "relaxed_in": "r²SCAN", "starting_structure": "a calculated one, made by putting other elements into a structure from the Materials Project or the Crystallography Open Database, with its cell estimated from like compounds, by learned potentials and a fit to DFT's volumes"}, "ground_state": {"method": "r²SCAN", "program": "our DFT code", "energy_above_hull_meV_per_atom": 0, "magnetic_order": "antiferromagnetic"}, "notes_on_the_results": {"notes": ["No value is given for the states at the Fermi level, since the states vary too steeply with energy there for an average to describe them.", "Within 1.5 eV of the Fermi level the density of states, per eV and atom and averaged over about 0.1 eV, is highest (1.80) at −0.80 eV. It stays above half of that from −0.88 to −0.68 eV. Unaveraged, it is under 0.002, as in a gap or a very light band, from about −1.86 to −0.86 eV.", "The remaining notes are on the crystal's structure and ground state.", "r²SCAN puts the filled 5f levels of americium too high and the empty ones too low, which can close a gap. Such salts are usually insulators, so the real crystal may well have a gap."]}, "run_times": {"this_property": ["Our DFT code, r²SCAN single point with density of states (16 atoms, 7×7×7 k-mesh, 13×13×13 k-mesh for the density of states, spin-polarised): 2.3 min on 16 vCPUs (Intel Xeon)."]}}